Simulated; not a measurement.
{"formula": "AgCoF3", "space_group": "R-3c", "property": "relaxed structure and formation energy", "method": {"name": "r²SCAN+U (U = 2.3 eV on Co)", "program": "dft", "known_error": "On oxides and halides with a U in our tests, it missed measured formation enthalpies by 0.03 eV per atom and volumes by 1% on average. Its competing phases and elements may have used one too. Put on one zero, their energies agreed within 0.13 meV per atom in nine of ten, but about one magnetic run in fifty ended in another state."}, "notes": ["A learned potential took the relaxation's first steps, and DFT finished it. No distortion of lower symmetry was looked for, except any that an order of spins or orbitals brings, so the crystal may be unstable against one.", "The hull is built from a list of measured and predicted phases of these elements, in the same method. Most of those were relaxed by a learned potential and then loosely by DFT, which in a few left the potential's cell as it was.", "The energies of the metals with a U, and of O₂, F₂ and Cl₂, each have a shift that is fitted to measured formation enthalpies.", "In our tests on fluorides of Cr and Co, the method favoured the metal's higher valence by about 0.2 eV per metal atom, which bears on the energy above the hull.", "The formation energy is relative to fcc Ag, Co's fitted energy and F₂'s fitted energy.", "In our tests on five chlorides and bromides, the gap in r²SCAN with a U was up to 1.5 eV too narrow. We have tested no fluoride, whose gap may be several eV too narrow.", "r²SCAN+U can choose the wrong magnetic order, or give one to a crystal that really has none."], "caution": "Some of these results are doubtful; see the notes after them.", "structure": {"cell": {"a": 5.689, "c": 13.441}, "sites": [["Ag", "6a", 0, 0, 0.25], ["Co", "6b", 0, 0, 0], ["F", "18e", 0.4185, 0, 0.25]], "relaxed_in": "r²SCAN+U (U = 2.3 eV on Co)", "before_relaxation": {"source": "a calculated one from the Alexandria database", "space_group": "R-3c", "cell": {"a": 5.745, "c": 13.812}, "sites": [["Ag", "6a", 0, 0, 0.25], ["Co", "6b", 0, 0, 0], ["F", "18e", 0.4216, 0, 0.25]]}}, "values": {"formation_energy_eV_per_atom": -1.889, "energy_above_hull_meV_per_atom": 0, "band_gap_eV": 2.03, "gap_is_direct": false, "least_direct_gap_eV": 2.11, "density_g_per_cm3": 5.92, "volume_Å3_per_atom": 12.56, "magnetic_order": "antiferromagnetic", "kind_of_order_is_decided_in_this_method": true, "net_moment_μB_per_formula_unit": 0.0, "dimensions_of_bonding": 3, "is_polar": false, "nearest_neighbours_Å": {"Co–F": 2.04, "Ag–F": 2.38}, "neighbours": {"Ag": "9 F (3 at 2.38 and 6 at 2.82 Å) [3 more F at 3.31 Å]", "Co": "6 F at 2.04 Å [CoF₆ octahedron]", "F": "2 Co at 2.04 Å (154° apart) and 3 Ag (1 at 2.38 and 2 at 2.82 Å)"}, "shortest_distances_of_other_pairs_Å": {"Ag–Co": 3.36, "Ag–Ag": 3.98, "Co–Co": 3.98}, "lowest_mixture_of_other_formulas": [{"formula": "CoF2", "space_group": "P4_2/mnm", "share_of_atoms": 0.6, "formation_energy_eV_per_atom": -2.363, "structure_is_from": "the Materials Project"}, {"formula": "AgF", "space_group": "P6_3/mmc", "share_of_atoms": 0.4, "formation_energy_eV_per_atom": -1.169, "structure_is_from": "our own calculations"}], "energy_above_that_mixture_meV_per_atom": -3}, "notes_on_the_results": {"notes": ["Through its 9 F, Ag shares faces with 2 Co, edges with 6 Ag and 6 Co, and corners with 6 Ag. Through its 6 F, Co shares faces with 2 Ag, edges with 6 Ag, and corners with 6 Co (Co–F–Co 154°).", "The AgF in the mixture lies 20 meV per atom below a measured form, which is in space group Fm-3m (COD 9008598).", "Another structure of this formula, one from our own calculations in space group C2/c, is level with the crystal, and has nearly the same volume.", "Occupations of the d shells' natural orbitals, out of 1 for each spin, with U = 2.3 eV on Co: Co, majority 1.00 × 3, 0.99 × 2 and minority 1.00 × 2, 0.09 × 2, 0.03.", "The electrons with a U may settle in several states, and this is the lowest that a search found in this cell.", "The band gap is indirect, from the zone-boundary point k = (0, 0.5, 1) to Γ. The least direct gap lies at Γ. Here k is in the reciprocal axes of the conventional cell."]}, "run_times": {"relaxation_and_ground_state": ["The learned potential PET-OMat, first guess at the structure, which DFT may not use (10 atoms): 11 s on 4 vCPUs (AMD EPYC).", "r²SCAN+U single point, 15 runs: from 5 s (10 atoms, 4×4×4 k-mesh, spin-polarised) to 23 s (20 atoms, 32 k-points, spin-polarised, light settings) on 4 vCPUs (AMD EPYC), summing to 3.0 min.", "r²SCAN+U single point (10 atoms, 7×7×7 k-mesh, spin-polarised): 9 s on 16 vCPUs (AMD EPYC).", "r²SCAN+U search for the lowest filling of the orbitals, 3 runs (10 atoms, 3×3×3 k-mesh, spin-polarised, light settings): 4 to 95 s each on 4 vCPUs (AMD EPYC), summing to 2.1 min.", "r²SCAN+U relaxation (10 atoms, 4×4×4 k-mesh, spin-polarised, 6 steps): 17 s on 4 vCPUs (AMD EPYC).", "r²SCAN+U relaxation, 2 runs (10 atoms, spin-polarised): 19 s (300 k-points, 2 steps) and 20 s (4×4×4 k-mesh, 9 steps) on 16 vCPUs (AMD EPYC).", "r²SCAN+U single point with band energies, 2 runs (10 atoms, 7×7×7 k-mesh, spin-polarised): 8 s (bands at 12 k-points) and 15 s (bands at 89 k-points) on 16 vCPUs (AMD EPYC).", "Together these used 41 vCPU-minutes."]}}